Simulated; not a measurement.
{"formula": "Ti2RhIr", "space_group": "Cmmm", "property": "optical response and colour of a metal", "method": {"name": "r²SCAN", "program": "dft", "known_error": "In our tests on 21 metals, its reflectance near 633 nm missed the measured one by 4 percentage points in the median, but by 19 to 28 in copper, TiN and AuAl₂, and in an earlier test by 38 in VN."}, "notes": ["The spectrum is that of independent particles, without local fields or spin–orbit coupling. The free electrons' damping isn't calculated, but taken as 0.1 eV. The transitions between bands are smeared by 0.1 eV, and their lifetimes, which would smooth peaks and dips, are left out.", "A reflectance is a flat surface's at normal incidence, and the colour is that of its mirror reflection in daylight. They and ε are means over polarisations. The film is free-standing and has that mean ε, and the sunlight is AM1.5G. The sphere is far smaller than the wavelength, and a value for a range is a mean over photon energy. The dip is the lowest clear local minimum from 390 to 750 nm, and its place is only rough.", "The lowest plasmon is taken as the first energy at which ε₁ rises through zero with an ε₂ under 2, or under 5 if that zero is sharp. The strongest peak of energy loss can lie far higher. Over 8 eV ε₁ often grazes zero, so the plasmon can be many eV wide, and another zero could have counted. Its energy hasn't been tested against measurement."], "values": {"unscreened_plasma_energy_of_free_electrons_eV": 5.6, "least_unscreened_plasma_energy_over_polarisations_eV": 5.14, "polarisation_of_plasmon_and_onset": "along b", "lowest_plasmon_eV": 12.8, "interband_onset_eV": null, "reflectance_percent": {"450 nm": 52, "550 nm": 52, "633 nm": 55, "650 nm": 56}, "permittivity_at_633_nm": {"ε1": 4.0, "ε2": 26}, "dip_in_reflectance": {"wavelength_nm": 520, "reflectance_percent": 51}, "interband_ε2": {"0.5 eV": 18, "0.75 eV": 16, "1 eV": 21, "1.25 eV": 23, "1.5 eV": 26, "2 eV": 25, "3 eV": 23, "5 eV": 13}, "colour_CIELAB": {"L*": 77, "a*": 3, "b*": 0, "C*": 3}, "sunlight_absorbed_by_an_opaque_piece_percent": 42, "daylight_through_a_10_nm_film_percent": 19, "width_of_hyperbolic_range_eV": 0.0, "absorption_of_a_small_sphere_in_water_um2_per_um3": {"400 to 700 nm": 9.7, "700 to 1350 nm": 4.9}, "mean_interband_ε2_from_800_to_2500_nm": 20}, "structure": {"cell": {"a": 5.875, "b": 6.861, "c": 2.936}, "sites": [["Ti", "4e", 0.25, 0.25, 0], ["Rh", "2c", 0.5, 0, 0.5], ["Ir", "2d", 0, 0, 0.5]], "relaxed_in": "r²SCAN", "starting_structure": "a calculated one from the Alexandria database"}, "ground_state": {"method": "r²SCAN", "program": "dft", "energy_above_hull_meV_per_atom": 25, "magnetic_order": "none"}, "notes_on_the_results": {"notes": ["The free electrons' plasma energy is 5.60 eV (5.1 along a, 6.4 along b and 5.2 along c). The plasmon is given for light polarised along b, where the crystal conducts best. That polarisation's ε₁ first rises through zero at 1.50 eV, but with an ε₂ of 16 that is too damped to count as a plasmon. The lowest zero that is sharp, or has little loss, is the plasmon at 12.80 eV.", "Up to 8 eV, the mean ε₂ of the transitions between bands has a local peak of 29 at 1.8 eV. For light polarised along b, the ε₂ of the transitions between bands is already over 1 at 0.3 eV, the lowest energy that is looked at, so no onset is given. A clear window, in which it stays under 1 just above the plasmon, is looked for only where the plasmon lies under 5 eV.", "At 633 nm, by axis, ε is 6.0 + 34i along a, 1.6 + 15i along b and 4.5 + 29i along c. Depending on the polarisation, it reflects 60% along a, 47% along b and 57% along c, a contrast of 12 points by the unrounded values.", "The absorption of a small sphere of it in water has no strong, clear peak between 0.5 and 5 eV, but rises to 37 μm² per μm³ by 5 eV. The sphere's plasmon needs ε₁ near −3.5 and a small ε₂.", "From 2.88 eV to 3.85 eV, ε₁ is negative for one polarisation and positive for another, and that is the widest of several such stretches. But to count as hyperbolic it has to be larger in size than ε₂ in both, and no such range is 0.05 eV wide. Within that stretch it comes nearest at 3.45 eV, where ε is −4.7 + 21i along a, 6.2 + 28i along b and −4.7 + 21i along c.", "The remaining notes are on the crystal's structure and ground state.", "The crystal lies 25 meV per atom above another structure of this formula, one built by analogy with a form of Hf₂RhIr, in space group Cmcm."]}, "run_times": {"this_property": ["r²SCAN single point with independent-particle optics (4 atoms, 1,024 k-points, 71 bands, k·p interpolation between the k-points): 28 s on 4 vCPUs (AMD EPYC)."]}}